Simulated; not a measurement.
{"material": "amorphous Hf₂₈La₂₈Al₂₄Ta₂₀ oxide", "family": "amorphous high-κ oxides", "design": {"base": "Hf", "second": "Al", "second_percent": 24, "third": "La", "third_percent": 28, "fourth": "Ta", "fourth_percent": 20, "nitrogen": 0}, "nominal_atomic_percent": {"Al": 8.45, "Hf": 9.86, "La": 9.86, "O": 64.79, "Ta": 7.04}, "method": "One cell of this glass, which learned potentials quenched from the melt and DFT then relaxed. One cell's values scatter about the glass's. Springs kept the hot anions from pairing. So fast a quench leaves more disorder than a real glass has, and the composition may really crystallise or unmix. VASP then calculated the cells in r²SCAN+rVV10 at one k-point, without spin. A cell counts as relaxed if no force is over 0.15 eV/Å. A learned potential proposes how the ions follow a strain or a field, and directions in which it slides are pinned. That can leave one cell's modulus a fifth too high. The moduli are Voigt's averages, an upper bound. Neighbours are counted within 1.32 times the cation's usual distance to its three nearest anions, and their means are over the cations. The mean bond length averages each kind of bond's median. The formation energy is from the elements' crystals and molecules, whose runs had their own cutoff and k-meshes, with no correction. The electrons' responses are plain r²SCAN's. The spectrum is of independent electrons on a finer mesh, with the empty bands raised by HSE06's shift. Tauc's line is fitted where α is 30,000 to 200,000 per cm, and no gap is given where it ends well below the cells' lowest transitions. The index is at 633 nm, from ε∞ in a finite field, with that spectrum's dispersion.", "check_against_measurements": {"summary": "Against measurements on dense films and bulk glasses of oxides and oxynitrides, this method's mean error, and its root-mean-square error in a change, were: density 1% low and 5% (45 cases); Young's modulus 18% low and 21% (29 cases); index 1% high and 3% (34 cases); dielectric constant κ 3% low and 37% (76 cases); Tauc gap 13% low and 23% (31 cases, and 1 with no value). Over amorphous materials of all sorts, they were 1% high and 2% for 50 bond lengths, and 1% high and 13% for 53 coordination numbers. No formation energy or thermal conductivity was compared.", "properties": {"density": {"bar": "met", "least_change_taken_as_resolved": "12%"}, "Young's modulus": {"bar": "missed, with an error in a change of 21% (23% among films), against a bar of 11% and 64% for predicting no change", "least_change_taken_as_resolved": "26%"}, "refractive index": {"bar": "missed, with an error in a change of 4.1% among films, against a bar of 3.5% and 19% for predicting no change", "least_change_taken_as_resolved": "7%"}, "dielectric constant κ": {"bar": "missed, with an error in a change of 37% (45% among films), against a bar of 15% and 90% for predicting no change", "least_change_taken_as_resolved": "57%"}, "Tauc gap": {"bar": "missed, with an error in a change of 23%, against a bar of 9% and 39% for predicting no change", "least_change_taken_as_resolved": "26%"}, "mean bond length": {"bar": "missed, with an error in a change of 2.7% among films, against a bar of 2% and 22% for predicting no change", "least_change_taken_as_resolved": "4%"}, "mean coordination number": {"bar": "missed, with an error in a change of 13% (15% among films), against a bar of 10% and 69% for predicting no change", "least_change_taken_as_resolved": "17%"}}}, "atoms_in_the_cell": {"Al": 8, "Hf": 10, "La": 11, "O": 66, "Ta": 7}, "density_g_per_cm3": 6.98, "youngs_modulus_gpa": 112.631, "mean_coordination": 6.028, "mean_bond_length_angstrom": 2.165, "formation_energy_ev_per_atom": -3.528, "bulk_modulus_gpa": 88.83, "shear_modulus_gpa": 43.7, "failures": [], "structure_from_the_learned_potential": {"cubic_cell_side_angstrom": 11.225, "positions_angstrom": {"Al": [[10.202, 3.86, 9.58], [11.168, 10.821, 0.342], [0.126, 2.676, 0.86], [10.907, 10.859, 3.478], [9.777, 8.654, 0.441], [2.356, 8.688, 5.638], [2.917, 6.227, 4.98], [1.053, 4.04, 3.566]], "Hf": [[7.879, 6.675, 1.714], [5.873, 8.9, 7.912], [3.861, 4.311, 7.948], [5.435, 9.548, 0.652], [5.264, 1.027, 10.146], [5.344, 8.871, 4.223], [8.51, 8.999, 3.939], [5.516, 6.38, 10.735], [11.213, 7.379, 3.453], [7.347, 3.314, 7.757]], "La": [[0.376, 6.31, 10.985], [3.888, 0.216, 6.724], [2.791, 0.928, 2.168], [2.457, 9.244, 9.631], [6.122, 5.761, 5.314], [11.114, 2.311, 6.448], [8.094, 11.216, 8.571], [3.233, 6.959, 2.024], [8.572, 6.866, 8.602], [6.19, 3.557, 1.871], [8.145, 0.985, 4.692]], "O": [[8.858, 9.911, 5.724], [1.615, 3.124, 5.001], [3.662, 3.0, 1.867], [3.071, 3.023, 9.398], [6.504, 7.761, 0.756], [1.865, 7.637, 4.209], [3.87, 9.184, 7.895], [3.988, 2.66, 6.637], [9.21, 10.808, 2.952], [6.127, 10.73, 7.149], [8.176, 4.906, 6.286], [4.143, 5.18, 9.789], [7.747, 1.803, 2.419], [8.005, 5.187, 3.257], [0.208, 8.981, 11.178], [5.333, 3.759, 4.148], [7.39, 1.121, 10.852], [4.595, 5.269, 1.073], [6.033, 7.997, 6.105], [9.15, 7.148, 11.037], [6.253, 7.065, 9.012], [7.104, 5.309, 0.463], [11.031, 5.316, 3.502], [1.351, 9.844, 6.42], [3.726, 1.414, 4.33], [8.519, 3.926, 9.154], [2.578, 4.989, 3.706], [10.642, 7.96, 7.205], [10.269, 1.257, 0.677], [10.774, 0.51, 5.0], [5.862, 10.211, 9.916], [4.396, 0.121, 0.642], [2.238, 7.092, 6.467], [10.892, 5.334, 6.135], [4.103, 8.002, 11.047], [10.647, 5.471, 8.872], [6.825, 10.21, 4.196], [0.728, 2.767, 2.469], [4.369, 6.961, 4.197], [1.383, 7.254, 9.065], [0.938, 7.268, 1.782], [3.722, 9.638, 5.117], [8.455, 1.88, 6.857], [10.362, 10.943, 7.801], [1.771, 2.354, 0.102], [5.838, 4.598, 7.511], [1.866, 4.78, 7.746], [7.002, 7.694, 3.369], [9.385, 7.116, 4.57], [6.21, 1.876, 8.543], [3.813, 5.056, 5.971], [3.488, 0.482, 9.233], [1.719, 1.248, 7.486], [0.695, 10.899, 2.044], [10.609, 4.04, 0.041], [2.105, 5.107, 0.571], [10.888, 9.247, 4.258], [0.025, 2.572, 8.984], [7.094, 10.358, 1.438], [5.148, 2.825, 11.058], [7.969, 8.972, 8.362], [9.645, 3.209, 4.653], [4.459, 9.109, 2.403], [9.37, 10.308, 0.074], [9.471, 8.105, 2.149], [1.08, 0.036, 10.265]], "Ta": [[9.407, 5.046, 4.786], [3.386, 3.819, 0.116], [1.742, 1.577, 9.32], [10.65, 9.732, 6.472], [3.62, 3.217, 4.856], [8.317, 0.519, 1.125], [0.751, 6.242, 7.535]]}}, "structure_relaxed_by_dft": {"cubic_cell_side_angstrom": 11.166, "positions_angstrom": {"Al": [[10.1, 3.829, 9.5], [11.153, 10.802, 0.355], [0.128, 2.664, 0.83], [10.887, 10.702, 3.536], [10.175, 8.452, 0.783], [2.755, 8.683, 6.414], [2.863, 6.218, 4.829], [1.093, 3.945, 3.503]], "Hf": [[7.814, 6.74, 1.677], [5.894, 8.854, 7.859], [3.818, 4.385, 7.873], [5.33, 9.542, 0.607], [5.246, 1.056, 10.047], [5.206, 8.86, 4.156], [8.397, 8.924, 4.098], [5.403, 6.39, 10.692], [11.004, 7.234, 3.5], [7.265, 3.35, 7.652]], "La": [[0.484, 6.183, 10.792], [3.897, 0.386, 6.656], [2.824, 0.847, 2.231], [2.308, 9.3, 9.566], [6.118, 5.804, 5.224], [11.057, 2.312, 6.389], [8.063, 0.048, 8.404], [3.084, 7.011, 1.956], [8.496, 6.882, 8.885], [6.25, 3.582, 1.795], [7.924, 0.999, 4.639]], "O": [[8.835, 9.957, 5.814], [1.638, 3.048, 4.947], [3.712, 2.927, 1.838], [3.148, 3.028, 9.321], [6.396, 7.781, 0.744], [1.745, 7.24, 3.865], [3.838, 8.867, 7.795], [4.031, 2.75, 6.577], [9.161, 10.786, 3.112], [6.065, 10.692, 7.075], [8.044, 4.634, 6.087], [4.001, 5.23, 9.762], [7.685, 1.758, 2.34], [7.974, 5.133, 3.114], [0.409, 9.025, 10.953], [5.404, 3.738, 4.085], [7.419, 0.993, 10.716], [4.561, 5.288, 1.105], [6.01, 7.999, 6.031], [9.259, 7.12, 11.164], [6.179, 7.067, 8.977], [7.069, 5.392, 0.332], [10.953, 5.158, 3.426], [1.476, 9.744, 6.91], [3.802, 1.415, 4.322], [8.425, 3.91, 9.08], [2.66, 4.829, 3.642], [10.601, 7.904, 7.07], [10.228, 1.247, 0.627], [11.078, 0.283, 5.127], [5.745, 10.144, 9.81], [4.334, 0.196, 0.583], [2.128, 7.051, 6.273], [10.767, 5.153, 6.043], [3.976, 8.007, 11.001], [10.538, 5.437, 8.777], [6.729, 10.165, 4.206], [0.776, 2.651, 2.426], [4.314, 6.967, 4.065], [1.361, 7.215, 8.896], [0.382, 7.396, 1.611], [3.635, 9.571, 5.189], [8.397, 1.874, 6.79], [10.347, 10.948, 7.822], [1.767, 2.464, 0.036], [5.803, 4.703, 7.505], [1.827, 4.777, 7.64], [6.88, 7.648, 3.39], [9.218, 6.946, 4.643], [6.128, 1.879, 8.419], [3.812, 5.108, 5.871], [3.471, 0.482, 9.114], [1.763, 1.364, 7.382], [0.699, 10.762, 2.071], [10.54, 4.026, 0.01], [2.071, 5.076, 0.721], [10.807, 9.094, 4.342], [0.019, 2.59, 8.893], [6.986, 10.3, 1.449], [5.173, 2.874, 10.952], [7.919, 8.933, 8.34], [9.574, 3.009, 4.499], [4.298, 9.221, 2.372], [9.481, 10.077, 0.441], [9.279, 8.119, 2.339], [1.103, 0.171, 10.242]], "Ta": [[9.309, 4.857, 4.639], [3.387, 3.806, 0.139], [1.764, 1.654, 9.23], [10.722, 9.776, 6.458], [3.656, 3.278, 4.764], [8.298, 0.411, 1.116], [0.636, 6.221, 7.383]]}}, "run_times": ["melt and quench on the learned potential PET-MAD-S 1.6 (with VASP's single points, to correct its pressure), 6 runs (102 to 103 atoms): 7,547 to 12,021 s each on 4 vCPUs (AMD EPYC).", "r²SCAN+rVV10 relaxation in VASP, 6 runs (102 to 103 atoms): 660 to 2,427 s each on 16 vCPUs (AMD EPYC).", "r²SCAN response to a field in VASP, 4 runs (102 to 103 atoms): 1,476 to 4,335 s each on 16 vCPUs (AMD EPYC, Intel Xeon).", "r²SCAN+rVV10 force constants in VASP, 4 runs (102 to 103 atoms): 799 to 3,025 s each on 16 vCPUs (AMD EPYC, Intel Xeon).", "r²SCAN+rVV10 elastic constants in VASP, 6 runs (102 to 103 atoms): 898 to 3,458 s each on 16 vCPUs (AMD EPYC, Intel Xeon).", "HSE06 levels in VASP, 4 runs (102 to 103 atoms): 281 to 578 s each on 16 vCPUs (AMD EPYC).", "r²SCAN optical spectrum in VASP, 4 runs (102 to 103 atoms): 704 to 1,232 s each on 16 vCPUs (AMD EPYC, Intel Xeon)."]}